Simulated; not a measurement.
{"material": "amorphous SiO₂/largely crystalline HfO₂ with an oxide layer of 75% Be and 25% Th", "family": "dipole layers between amorphous silica and largely crystalline hafnia", "design": {"dopant": "Be", "codopant": "Th", "share": 25}, "added_cations_1e14_per_cm2": {"Be": 5.44, "Th": 1.81}, "method": "Learned potentials made this structure. NEP89 quenched the two films, and PET-MAD relaxed them, and then, with every mass set to 25 u, melted the middle of the stack at 5000 K, held it at 3200 K for 4.5 ps, cooled it to 1400 K in 9 ps and then to 100 K, and relaxed it. r²SCAN at 500 eV (PAW, Γ point, dipole correction) then relaxed it for up to 12 steps, towards 0.12 eV/Å. Atoms tagged 0 stayed where the potentials put them, and those tagged 2 moved as one body. The undoped stacks' and crystalline oxides' values were calculated beforehand in the DFT code, with the same PAW files. A threshold shift is the vacuum step of a blank, which is the same stack with a layer of HfO₂, less this stack's.", "check_against_measurements": "This method missed its check: for six elements, differences between mean shifts were 0.32 V off, where 0.25 was allowed and predicting no change gives 0.44. That supports a large change's direction, and not its size. The other quantities are unchecked. No measured shift was compared for Be. No measured shift was compared for Th.", "limits": "There is no silicon channel, gate metal or fixed charge, and the layer was put at the interface by hand. The potentials have no explicit long-range electrostatics. PET-MAD's energies favour large dipoles more than r²SCAN's do, so it probably exaggerates differences between layers. The slab's free faces can set its gap. The melt's height is fixed by an assumed volume for each oxide, which the added thickness mostly repeats.", "note": "This is one small glass. Its step scatters from glass to glass by 0.6 to 1.2 V, depending on the layer, so only the mean of many is a prediction. A state's shares are as the DFT code divides it among the atoms, and another division would give other shares.", "zero_of_the_shifts": "The blank only adds HfO₂ to HfO₂, which should shift nothing, yet its vacuum step lies 0.26 ± 0.05 V from that of the stack with no layer, for an unknown cause. So the zero of these shifts is unsure by about that much, and those from the blank were mostly more negative than the measured ones. This layer's mean shift is negative from the blank and positive from the stack with no layer, so the calculation doesn't show which way it moves a threshold.", "threshold_shift_of_all_cells_V": {"mean": -0.109, "standard_error": 0.065, "cells": 127, "mean_from_the_stack_with_no_layer": 0.157}, "r2SCAN": {"vacuum_step_hafnia_less_silica_eV": -1.497, "slab_gap_eV": 4.274, "highest_filled_state_shares": {"O": 0.94, "Si": 0.0, "Hf": 0.05, "Th": 0.01, "Be": 0.0}, "lowest_empty_state_shares": {"O": 0.39, "Si": 0.0, "Hf": 0.55, "Th": 0.05, "Be": 0.0}, "threshold_shift_V": -0.125, "largest_force_left_eV_per_angstrom": 0.103, "dopants": {"Be": {"effective_coordination_number": 3.16, "oxygen_bond_angstrom": 1.566, "share_of_its_oxygens_on_Si": 0.67, "share_of_its_oxygens_on_Hf": 0.61}, "Th": {"effective_coordination_number": 5.88, "oxygen_bond_angstrom": 2.365, "share_of_its_oxygens_on_Si": 0.15, "share_of_its_oxygens_on_Hf": 0.92}}, "Si_O_Si_bridges": 41, "oxygens_on_one_Si": 14, "O_O_bonds": 0}, "structure_from_the_learned_potentials": {"cell_angstrom": [10.5, 10.5, 28.0], "elements": "O Si O Si O O O Si Si Si Si O O O O O O O Si O O O O O O O O Si Si O O O Si Si Si Si O O O O O Si O Si Si O O Si O O O Si Si Si O O Si O O O O O O O O O O Si Si O O Si O O O O Hf O Hf O Hf O O O O O O O Hf O O O O Hf O Hf Hf Hf Hf Hf O O O O O O O O Hf Hf O O O O O O O O Hf Hf O O Hf O Hf O O Hf O Hf O Hf O O Hf O Hf O Hf Hf O Hf O O O O Th O Th Be Be Be O O Be O Be Be O O O O", "tags": "111000110111011110001100110111010010110011110001111000000001000001000001122112111111121221121221221122221211112111222112122222222112112122121122111111111111111111", "positions_angstrom": [[0.781, 6.271, 11.556], [3.514, 1.048, 12.138], [6.672, 2.576, 9.878], [8.991, 2.382, 6.321], [5.299, 9.043, 7.22], [9.316, 6.219, 5.235], [3.823, 9.944, 12.193], [7.306, 4.555, 13.609], [4.609, 7.704, 7.803], [1.982, 5.17, 11.312], [7.318, 3.845, 10.677], [1.604, 10.094, 9.899], [9.418, 9.768, 7.583], [8.768, 4.078, 14.074], [7.25, 5.165, 9.747], [3.308, 6.114, 11.495], [4.426, 5.154, 9.458], [3.86, 3.095, 8.109], [1.38, 1.75, 6.68], [6.755, 5.609, 5.228], [1.772, 3.999, 12.436], [4.424, 7.699, 9.406], [10.026, 8.776, 5.234], [5.055, 3.831, 5.969], [4.8, 1.725, 12.878], [8.868, 1.065, 9.865], [8.08, 2.36, 7.675], [10.412, 9.195, 13.734], [9.969, 6.805, 10.802], [5.844, 6.865, 11.333], [10.437, 7.407, 7.433], [8.091, 1.025, 12.304], [5.292, 5.45, 5.901], [2.692, 6.386, 6.252], [2.561, 0.728, 9.368], [8.342, 5.941, 8.861], [1.21, 9.346, 14.856], [9.774, 5.753, 9.587], [0.071, 2.704, 6.594], [8.96, 0.892, 5.617], [2.008, 4.447, 9.838], [1.15, 2.595, 13.023], [8.628, 7.084, 11.582], [9.106, 1.784, 11.354], [9.948, 10.167, 6.085], [8.339, 5.241, 7.42], [8.464, 3.611, 5.402], [7.566, 1.527, 8.966], [0.096, 1.896, 12.007], [8.825, 3.369, 11.033], [2.32, 1.473, 13.199], [4.161, 2.634, 6.586], [5.199, 0.071, 7.735], [8.218, 5.172, 5.801], [0.951, 0.298, 6.082], [2.693, 2.35, 5.915], [10.4, 7.28, 5.802], [2.547, 5.174, 7.345], [3.906, 0.121, 8.714], [10.306, 8.295, 9.944], [8.208, 7.57, 8.702], [5.4, 6.366, 7.268], [3.919, 6.022, 5.218], [6.625, 0.3, 8.443], [1.715, 1.569, 8.244], [3.103, 1.594, 10.669], [4.995, 1.237, 6.609], [9.597, 8.398, 8.433], [3.162, 4.442, 8.673], [3.12, 7.67, 7.146], [1.366, 6.71, 5.4], [4.568, 6.451, 10.467], [1.449, 6.791, 16.092], [1.734, 9.733, 22.778], [1.735, 6.236, 22.782], [7.947, 9.849, 18.14], [9.028, 6.581, 15.517], [1.733, 2.733, 22.778], [5.854, 6.106, 15.853], [7.678, 5.509, 16.542], [9.686, 0.842, 18.413], [10.102, 4.196, 16.454], [7.921, 6.35, 19.016], [5.304, 6.221, 19.209], [1.026, 0.894, 17.322], [4.139, 4.486, 20.768], [7.983, 2.148, 18.693], [9.389, 4.491, 20.767], [2.885, 7.984, 22.354], [2.924, 6.527, 18.53], [7.722, 8.106, 15.385], [9.393, 7.983, 20.769], [2.745, 9.038, 17.598], [2.882, 0.984, 22.351], [6.66, 0.986, 20.965], [7.803, 10.189, 15.978], [0.299, 9.734, 21.249], [5.55, 6.235, 21.253], [4.441, 7.989, 18.584], [8.803, 8.055, 18.821], [9.386, 0.99, 20.766], [1.414, 4.486, 20.964], [9.426, 9.738, 22.717], [9.424, 2.738, 22.718], [6.605, 0.144, 14.325], [9.427, 6.235, 22.724], [6.224, 0.97, 16.679], [0.074, 6.367, 19.1], [2.403, 10.425, 16.176], [1.304, 7.452, 17.921], [6.664, 4.487, 20.962], [0.348, 9.398, 12.25], [5.466, 7.655, 16.985], [5.408, 9.768, 19.132], [4.136, 0.985, 20.768], [6.986, 6.235, 22.781], [4.176, 9.736, 22.726], [2.379, 3.861, 18.097], [5.094, 9.373, 13.587], [8.131, 0.986, 22.35], [10.486, 9.489, 19.058], [4.176, 6.233, 22.722], [8.136, 7.984, 22.352], [1.419, 7.985, 20.962], [2.882, 4.483, 22.352], [6.983, 2.737, 22.779], [6.666, 7.984, 20.964], [5.546, 2.736, 21.252], [6.985, 9.734, 22.779], [6.283, 1.094, 18.641], [6.108, 4.098, 14.618], [5.547, 9.734, 21.253], [5.305, 2.809, 19.029], [4.733, 4.766, 16.732], [0.296, 2.736, 21.249], [5.329, 7.533, 14.316], [8.134, 4.486, 22.352], [1.41, 0.985, 20.962], [1.224, 2.892, 16.964], [0.298, 6.236, 21.252], [0.024, 2.73, 18.814], [4.101, 4.63, 18.617], [4.141, 7.991, 20.771], [4.173, 2.735, 22.721], [9.126, 0.99, 16.486], [4.089, 10.264, 15.086], [5.009, 2.095, 15.016], [2.975, 1.938, 16.089], [8.745, 4.425, 18.488], [9.857, 3.615, 14.995], [6.951, 7.688, 13.991], [7.805, 10.322, 13.169], [7.014, 8.762, 12.763], [10.315, 7.562, 14.143], [7.16, 7.547, 11.674], [6.726, 4.215, 12.144], [1.11, 7.724, 15.022], [0.684, 9.398, 10.782], [9.091, 9.983, 14.193], [0.63, 2.855, 14.567], [9.7, 7.722, 17.04], [7.454, 6.176, 13.966]]}, "structure_after_r2SCAN": {"cell_angstrom": [10.5, 10.5, 28.0], "elements": "O Si O Si O O O Si Si Si Si O O O O O O O Si O O O O O O O O Si Si O O O Si Si Si Si O O O O O Si O Si Si O O Si O O O Si Si Si O O Si O O O O O O O O O O Si Si O O Si O O O O Hf O Hf O Hf O O O O O O O Hf O O O O Hf O Hf Hf Hf Hf Hf O O O O O O O O Hf Hf O O O O O O O O Hf Hf O O Hf O Hf O O Hf O Hf O Hf O O Hf O Hf O Hf Hf O Hf O O O O Th O Th Be Be Be O O Be O Be Be O O O O", "tags": "111000110111011110001100110111010010110011110001111000000001000001000001122112111111121221121221221122221211112111222112122222222112112122121122111111111111111111", "positions_angstrom": [[0.765, 6.331, 11.541], [3.347, 0.954, 12.1], [6.657, 2.569, 9.853], [8.991, 2.382, 6.321], [5.299, 9.043, 7.22], [9.316, 6.219, 5.235], [3.415, 9.827, 12.184], [7.163, 4.584, 13.57], [4.609, 7.704, 7.803], [1.941, 5.214, 11.284], [7.302, 3.835, 10.649], [1.566, 10.046, 9.844], [9.418, 9.768, 7.583], [8.72, 4.446, 14.09], [7.244, 5.156, 9.73], [3.288, 6.116, 11.48], [4.422, 5.149, 9.453], [3.86, 3.095, 8.109], [1.38, 1.75, 6.68], [6.755, 5.609, 5.228], [1.678, 4.061, 12.41], [4.419, 7.698, 9.403], [10.026, 8.776, 5.234], [5.055, 3.831, 5.969], [4.775, 1.333, 12.79], [8.849, 1.057, 9.865], [8.08, 2.36, 7.675], [10.269, 9.178, 13.697], [9.927, 6.833, 10.815], [5.831, 6.823, 11.315], [10.437, 7.407, 7.433], [8.057, 1.046, 12.314], [5.292, 5.45, 5.901], [2.692, 6.386, 6.252], [2.529, 0.687, 9.342], [8.342, 5.941, 8.861], [1.038, 9.329, 14.836], [9.755, 5.756, 9.616], [0.071, 2.704, 6.594], [8.96, 0.892, 5.617], [1.992, 4.469, 9.824], [1.078, 2.656, 12.986], [8.59, 7.103, 11.608], [9.077, 1.772, 11.349], [9.948, 10.167, 6.085], [8.339, 5.241, 7.42], [8.464, 3.611, 5.402], [7.56, 1.525, 8.957], [0.087, 1.883, 11.966], [8.801, 3.363, 11.041], [2.329, 1.63, 13.213], [4.161, 2.634, 6.586], [5.199, 0.071, 7.735], [8.218, 5.172, 5.801], [0.951, 0.298, 6.082], [2.693, 2.35, 5.915], [10.4, 7.28, 5.802], [2.547, 5.174, 7.345], [3.906, 0.121, 8.714], [10.276, 8.299, 9.949], [8.208, 7.57, 8.702], [5.4, 6.366, 7.268], [3.919, 6.022, 5.218], [6.625, 0.3, 8.443], [1.715, 1.569, 8.244], [3.002, 1.568, 10.654], [4.995, 1.237, 6.609], [9.597, 8.398, 8.433], [3.162, 4.442, 8.673], [3.12, 7.67, 7.146], [1.366, 6.71, 5.4], [4.552, 6.444, 10.459], [1.439, 6.781, 15.987], [1.469, 9.689, 22.693], [1.47, 6.192, 22.697], [7.762, 9.786, 18.031], [8.772, 6.528, 15.344], [1.467, 2.689, 22.694], [5.616, 6.134, 15.772], [7.433, 5.523, 16.462], [9.459, 0.795, 18.34], [9.946, 4.191, 16.424], [7.688, 6.325, 18.944], [5.073, 6.173, 19.126], [0.802, 0.819, 17.252], [3.874, 4.442, 20.684], [7.752, 2.108, 18.63], [9.124, 4.447, 20.682], [2.62, 7.94, 22.269], [2.705, 6.446, 18.48], [7.507, 8.093, 15.317], [9.127, 7.939, 20.684], [2.529, 8.98, 17.593], [2.616, 0.94, 22.266], [6.395, 0.942, 20.88], [7.609, 10.178, 15.916], [0.034, 9.69, 21.164], [5.285, 6.191, 21.168], [4.208, 7.957, 18.526], [8.644, 7.975, 18.693], [9.12, 0.946, 20.681], [1.149, 4.442, 20.879], [9.16, 9.694, 22.632], [9.158, 2.694, 22.633], [6.469, 0.164, 14.285], [9.162, 6.191, 22.639], [6.004, 0.975, 16.619], [-0.169, 6.338, 19.014], [2.23, 10.375, 16.17], [1.128, 7.368, 17.81], [6.399, 4.443, 20.878], [0.253, 9.43, 12.23], [5.249, 7.632, 16.935], [5.183, 9.727, 19.048], [3.87, 0.941, 20.683], [6.721, 6.191, 22.696], [3.911, 9.692, 22.641], [2.163, 3.816, 18.043], [4.899, 9.469, 13.458], [7.866, 0.942, 22.265], [10.258, 9.447, 18.985], [3.911, 6.189, 22.637], [7.87, 7.94, 22.268], [1.154, 7.941, 20.878], [2.616, 4.439, 22.268], [6.718, 2.693, 22.695], [6.401, 7.94, 20.879], [5.281, 2.692, 21.167], [6.72, 9.69, 22.694], [6.055, 1.07, 18.581], [6.059, 3.941, 14.562], [5.282, 9.69, 21.168], [5.066, 2.773, 18.946], [4.522, 4.74, 16.615], [0.031, 2.692, 21.164], [5.094, 7.66, 14.264], [7.868, 4.442, 22.267], [1.145, 0.941, 20.877], [1.02, 2.829, 16.93], [0.033, 6.192, 21.168], [-0.199, 2.679, 18.747], [3.892, 4.593, 18.518], [3.876, 7.947, 20.686], [3.908, 2.691, 22.636], [8.905, 1.01, 16.417], [3.908, 10.258, 15.042], [4.799, 2.022, 14.962], [2.784, 1.879, 16.093], [8.517, 4.409, 18.403], [9.767, 3.728, 14.943], [6.679, 7.757, 13.95], [7.669, 10.33, 13.148], [6.859, 8.802, 12.699], [10.166, 7.543, 14.084], [7.11, 7.556, 11.675], [6.668, 4.181, 12.098], [0.96, 7.694, 14.962], [0.66, 9.39, 10.781], [8.938, 9.94, 14.162], [0.474, 2.9, 14.492], [9.547, 7.559, 16.908], [7.091, 6.208, 13.888]]}, "run_times": ["melt and quench of 2 cells with the learned potential PET-MAD, 64 runs (162 atoms): 2,350 to 7,315 s each on 4 vCPUs (AMD EPYC, Intel Xeon).", "r²SCAN relaxation, 128 runs (162 atoms): 141 to 1,270 s each on 16 vCPUs (AMD EPYC, Intel Xeon).", "HSE06 single point, 4 runs (162 atoms): 645 to 1,052 s each on 16 vCPUs (AMD EPYC, Intel Xeon)."]}